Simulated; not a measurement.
{"formula": "ZrRh3", "space_group": "Pm-3m", "property": "sound speeds, the Debye temperature, and rough estimates of the thermal conductivity", "method": {"name": "Christoffel's equation for sound, starting from the crystal as relaxed in vdW-DF-cx", "program": "VASP 6.6.1", "run_in": "vdW-DF-cx", "by_quantity": ["Debye temperature, longitudinal speed of sound, transverse speed of sound: vdW-DF-cx, from the elastic constants"], "in_general": "The elastic constants, from strained cells in the ground state's own method, give the speeds and the Debye temperature. Cahill's model gives the conductivity of a glass, and Slack's formula a rough one for the crystal, with no scattering calculated and the anharmonicity guessed from Poisson's ratio. In our test on 51 measured crystals, with r²SCAN's elastic constants, Slack's was typically off by a factor of 2.6, either way. The ground state's own program gives the stresses. Our own scripts fit the elastic constants to them, and apply the published formulas."}, "values": {"longitudinal_sound_speed_of_a_polycrystal_in_km/s": 6.02, "shear_sound_speed_of_a_polycrystal_in_km/s": 3.35, "Debye_mean_of_the_sound_speeds_in_km/s": 3.71, "highest_sound_speed_in_any_direction_in_km/s": 6.36, "lowest_sound_speed_in_any_direction_in_km/s": 2.8, "acoustic_impedance_of_a_polycrystal_in_MRayl": 66.8, "Debye_temperature_from_the_elastic_constants_in_K": 448, "least_lattice_thermal_conductivity_at_300_K_by_Cahill's_model_in_W/(m_K)": 1.01, "lattice_thermal_conductivity_at_300_K_by_Slack's_formula_in_W/(m_K)": null}, "structure": {"cell": {"a": 3.912}, "sites": [["Zr", "1a", 0, 0, 0], ["Rh", "3c", 0, 0.5, 0.5]], "relaxed_in": "vdW-DF-cx", "starting_structure": "a measured one from the Crystallography Open Database"}, "notes_on_the_results": {"notes": ["Sound, from the elastic constants by VASP's vdW-DF-cx: in a polycrystal 6.02 km/s lengthwise and 3.35 in shear, from a bulk modulus of 236 GPa, a shear modulus of 125 GPa and a density of 11.09 g/cm³. Its acoustic impedance is 66.8 MRayl.", "The three waves' speeds in km/s are 5.64, 3.78 and 3.78 along a. Over all directions they range from 2.80 to 6.36.", "Debye temperature: 448 K, from a mean speed of 3.71 km/s, which is over the single crystal's directions and weights the slowest waves most.", "Cahill's model gives 1.01 W/(m K) at 300 K for the conductivity that its lattice would have as a glass, which is roughly the least that it could have.", "In vdW-DF-cx it is a metal, whose electrons carry and scatter heat, so Slack's estimate is left out."]}, "run_times": {"this_calculation": ["The learned potential PET-OMat, finite-difference Hessian to precondition DFT's relaxation, 2 runs (4 atoms): 1 s each on 4 vCPUs (Intel Xeon).", "VASP, vdW-DF-cx relaxation in a fixed cell for the elastic constants, 2 runs (4 atoms, 19×19×19 k-mesh, 1 step): 5.5 to 5.9 min each on 16 vCPUs (AMD EPYC).", "Together these used 3.1 vCPU-hours."]}}